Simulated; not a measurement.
{"what": "The least recoil energy that knocks HfF off a surface, as in sputtering and in the ion step of plasma atomic layer etching", "surface": "fluorinated monoclinic HfO₂(-111), with 18.3 F per nm²", "kick": "It's given to the group HfF, led by its Hf, with ligands that it shared with its neighbours, along the outward normal. All its atoms get the same velocity, whereas a real collision usually hits one. Of a recoil of the Hf alone, only 90% would be the motion of the group as a whole, so its threshold could be quite different.", "series": "Other records change the material, its ending, the modifier, its coverage, the kicked atoms or the angle.", "method": "Born–Oppenheimer molecular dynamics in plane-wave PAW DFT, with r²SCAN in VASP, a cutoff of 400 eV and no dipole correction. It has Γ alone, Gaussian smearing of 0.08 eV, whose free energy it follows, and the PAW files F, Hf_pv and O.", "search": "The kicked atoms are given one common velocity, and the rest start still, at 0 K. Velocity Verlet moves them on VASP's forces, with no thermostat and a time step that keeps each move under about 0.1 Å. As bonds stretch, the electrons are solved again from spin-polarised starts, and a lower state is taken. A trial near the threshold then goes back to about where that state became the lower. The energy that it still gains is added to the outward motion of the kicked atoms and their ligands. A trial ends once the leading atom has turned back, or has come clear, with whatever it carries, by 2.5 Å more than the covalent radii's sum and at least 4 Å, or by 0.8 Å less once it's over the whole slab and pulled by under 0.2 eV/Å. One that does neither in 1.6 ps or 700 steps, or that nears the slab's next image, counts as not leaving. One that is clear counts as leaving if it has energy to spare. That is its kinetic energy along the normal, less the binding that remains and the numerical drift of the total energy, of which a hot molecule, or one with atoms that weren't kicked, is charged only its rise's share. The binding comes from the slab and the fragment calculated apart, each neutral and as it stands. Kicks are tried until one that takes it off and one that doesn't lie within 6%. That assumes that a stronger kick never does less, which can fail where the atom runs into others or can take them with it. Where that seemed likely, a weaker kick was tried too.", "limits": "This is one site and one direction, and counts only the first flight. What leaves is taken to be neutral, and the electrons stay in their lowest state that was found. Their total spin is free to change, which a real flight may be too quick for, and would then cost more. There are no vibrations, which would spread the threshold, and no spin–orbit coupling, which would lower it for a heavy open-shell atom. It isn't the ion energy at which sputtering begins, since an ion passes on only part of its energy, and that has to be turned outwards.", "check_against_measurements": "Three thresholds in r²SCAN were checked against electron-beam damage. A threshold's largest part is the energy to free an atom, which was checked by 24 elements' cohesive energies, without zero-point or spin–orbit terms. In r²SCAN those are a mean of 0.36 eV (6%) off, and the differences between elements 0.51 eV (25%), of which 94% have the right sign. The three thresholds meet the marks that were set beforehand, and those differences miss theirs, of 20%. Neither check has a surface of this sort, so it's unchecked.", "slab": "Hf₃₆F₄₈O₄₈, over 131 Å². The slab was cut from the bulk crystal, with 3 trilayers, of which the lowest is held. Some of the top layer's O were each exchanged for two F, at places that were sought with the learned potential PET-MAD and ranked in r²SCAN+rVV10. That layer is an oxyfluoride, with about a quarter of the F below the surface. Its back has the same ending, which is held too. A search found a rearranged form of the unmodified surface that r²SCAN+rVV10 puts 1.99 eV a cell lower, which wasn't used. Its lattice is r²SCAN+rVV10's, from our DFT code. Its free atoms were relaxed in r²SCAN in VASP, to a largest force of 0.04 eV/Å.", "threshold_in_r²SCAN": {"eV": 21.7, "between_eV": [21.09, 22.25], "found": "as the middle of those two kicks, to within 2.7%", "the_Hf_leaves_just_above_it_as": "HfF₂O"}, "the_kicked_atoms": {"about": "In r²SCAN, before the kick. Bonds are judged by distance, up to 1.25 times the covalent radii's sum, but none is counted between a compound's cations, and only one for an H on a non-metal. Bader's charges scatter by about 0.1 e between like atoms.", "kicked_mass_Da": 197.5, "depth_of_the_Hf_under_the_highest_atom_Å": 2.72, "bonds_to_the_rest_Å": {"Hf–O": [2.05, 2.07, 2.1, 2.12], "Hf–F": [2.16, 2.18, 2.82], "F–Hf": [2.2]}, "bonds_within_the_group_Å": {"Hf–F": [2.0]}, "in_the_way": "Going straight, a kicked Hf would pass 1.76 Å from F 116. They're 2.18 Å apart at rest, and their covalent radii sum to 2.32. So it probably has to squeeze past, and the threshold may not be a measure of its bonds alone.", "Bader_charges_e": {"the_kicked_Hf": 2.67, "the_whole_group": 1.96, "mean_of_the_atoms_that_hold_it": {"F": -0.74, "Hf": 2.73, "O": -1.32}}, "the_slab's_gap_on_these_k_points_eV": 5.45}, "frozen_removal_energy": {"about": "The energy to take the kicked atoms far away with every atom frozen, theirs and the slab's, as single points on the r²SCAN structure. The slab and the free atoms are each neutral, and each the lowest that a few starting spins led to. The other methods start from r²SCAN's electronic states, and only rVV10 has long-range dispersion. Nothing relaxes, so it's more than a desorption energy.", "eV": {"r²SCAN": 19.72, "r²SCAN+rVV10": 20.2, "PBEsol": 19.55, "RPBE": 16.87, "HSE06": 19.48}, "the_methods": "agree that it costs energy", "spread_eV": 3.33, "spread_%_of_r²SCAN's": 16.9, "moments_in_r²SCAN_μB": {"free HfF": 1, "the slab that is left": 3.0}}, "trials_in_r²SCAN": [{"kick_eV": 17.93, "outcome": "the Hf turned back", "after_fs": 1003, "steps_calculated": 381, "highest_rise_of_the_group's_centre_Å": 6.61, "drift_of_the_total_energy_%_of_the_kick": 15.1}, {"kick_eV": 21.09, "outcome": "Hf₂F₆O comes clear, but would fall back", "after_fs": 788, "steps_calculated": 307, "highest_rise_of_the_group's_centre_Å": 7.6, "binding_that_remains_eV": 0.06, "spare_eV": -0.59, "drift_of_the_total_energy_%_of_the_kick": 9.8}, {"kick_eV": 22.25, "outcome": "HfF₂O leaves", "after_fs": 382, "steps_calculated": 156, "highest_rise_of_the_group's_centre_Å": 8.2, "binding_that_remains_eV": 0.14, "spare_eV": 1.09, "drift_of_the_total_energy_%_of_the_kick": 4.7}, {"kick_eV": 27.91, "outcome": "HfF₂O leaves", "after_fs": 221, "steps_calculated": 115, "highest_rise_of_the_group's_centre_Å": 7.17, "kinetic_energy_along_the_normal_eV": 7.73, "binding_that_remains_eV": 0.05, "spare_eV": 7.15, "drift_of_the_total_energy_%_of_the_kick": 2.7}], "the_slowest_flight_that_left": {"about": "In r²SCAN, after the kick of 22.25 eV. The rise, the kinetic energy and the pull are along the normal, for the centre of mass of the kicked atoms with any ligands that hung on them, less any that have broken away. Their moment is that within the PAW spheres, which hold only part of it.", "columns": ["fs", "rise_Å", "kinetic_energy_eV", "the_cell's_potential_energy_eV", "pull_back_eV_per_Å", "moment_μB"], "rows": [[12.83, 0.58, 19.6, 2.3, 7.08, 0.0], [23.25, 1.02, 16.61, 3.82, 6.14, 0.0], [36.81, 1.54, 13.82, 5.28, 4.81, 0.0], [50.22, 2.02, 11.81, 6.04, 3.05, 0.0], [64.62, 2.5, 11.85, 6.09, -2.7, 0.0], [79.71, 3.02, 11.5, 6.77, 4.37, 0.0], [96.21, 3.53, 8.27, 8.19, 7.36, 0.0], [115.67, 4.03, 5.73, 11.02, 3.3, 0.0], [138.61, 4.51, 3.47, 11.07, 3.47, 0.0], [165.76, 5.0, 3.6, 12.56, -0.5, 0.0], [195.29, 5.56, 3.97, 13.34, -2.62, 0.0], [220.39, 6.05, 3.38, 13.23, 3.23, 0.0], [247.39, 6.53, 2.88, 14.61, 4.88, 0.0], [285.38, 7.02, 1.64, 13.64, 1.11, 0.0], [327.0, 7.52, 1.86, 14.61, 0.57, 0.0], [367.49, 8.03, 1.56, 15.36, 3.42, 0.0]], "hardest_pull_eV_per_Å": 7.36, "at_a_rise_of_Å": 3.47, "as_HfF₂O_comes_clear": {"angle_from_the_normal_deg": 24, "kinetic_energy_of_its_sideways_motion_eV": 0.35, "kinetic_energy_of_its_rotation_and_vibration_eV": 1.09, "kinetic_energy_of_the_slab_eV": 5.33, "largest_move_of_an_atom_of_the_slab_Å": 4.08}}, "tests_of_the_method": {"The frozen removal energy in r²SCAN on a shifted 2×2 mesh": {"eV": 19.73, "difference_eV": 0.0, "difference_%": 0.0}}, "structure": {"about": "In Å, with atoms counted from 0.", "cell": [[11.87, 0.0, 0.0], [-4.945, 11.033, 0.0], [0.0, 0.0, 24.8]], "symbols": ["F", "F", "F", "F", "F", "F", "F", "F", "F", "F", "F", "F", "F", "F", "F", "F", "F", "F", "Hf", "Hf", "Hf", "O", "O", "O", "Hf", "Hf", "Hf", "Hf", "Hf", "Hf", "F", "F", "F", "Hf", "Hf", "Hf", "F", "F", "F", "O", "O", "O", "O", "O", "O", "O", "O", "O", "O", "O", "O", "O", "O", "O", "O", "O", "O", "Hf", "Hf", "Hf", "O", "O", "O", "Hf", "Hf", "Hf", "Hf", "Hf", "Hf", "O", "O", "O", "Hf", "Hf", "Hf", "O", "O", "O", "O", "O", "O", "O", "O", "O", "O", "O", "O", "O", "O", "O", "O", "O", "O", "F", "F", "F", "Hf", "Hf", "Hf", "F", "F", "F", "Hf", "Hf", "Hf", "Hf", "Hf", "Hf", "O", "O", "O", "Hf", "Hf", "Hf", "F", "F", "F", "F", "F", "F", "F", "F", "F", "F", "F", "F", "F", "F", "F", "F", "F", "F"], "positions": [[-1.868, 9.308, 2.0], [3.736, 5.632, 2.0], [9.338, 1.95, 2.002], [0.893, 5.012, 2.549], [6.496, 1.331, 2.55], [7.156, 8.689, 2.55], [2.478, 2.904, 2.79], [3.136, 10.257, 2.793], [8.741, 6.584, 2.793], [-0.059, 2.375, 2.91], [6.208, 6.051, 2.912], [0.603, 9.726, 2.913], [7.902, 3.656, 3.112], [2.297, 7.333, 3.113], [-3.308, 11.009, 3.113], [10.588, 0.273, 3.436], [4.982, 3.952, 3.436], [-0.624, 7.63, 3.437], [-1.566, 9.832, 3.786], [9.644, 2.478, 3.787], [4.039, 6.155, 3.787], [4.238, 0.622, 3.831], [-1.368, 4.301, 3.831], [4.898, 7.978, 3.832], [0.721, 3.875, 4.045], [6.986, 7.552, 4.046], [6.326, 0.195, 4.047], [3.796, 2.488, 4.232], [4.457, 9.844, 4.234], [-1.809, 6.166, 4.234], [2.743, 4.551, 4.499], [8.348, 0.873, 4.5], [-2.862, 8.229, 4.502], [1.144, 7.705, 4.713], [6.749, 4.027, 4.713], [0.484, 0.349, 4.714], [1.806, 2.053, 4.871], [8.072, 5.729, 4.874], [2.467, 9.407, 4.875], [5.873, 2.157, 4.941], [0.267, 5.835, 4.941], [6.533, 9.512, 4.942], [-0.677, 2.062, 5.205], [5.588, 5.74, 5.205], [-0.017, 9.419, 5.206], [8.494, 3.226, 5.455], [2.889, 6.904, 5.455], [-2.716, 10.583, 5.456], [4.469, 10.261, 6.17], [3.808, 2.905, 6.169], [-1.797, 6.584, 6.17], [6.596, 0.2, 6.484], [0.991, 3.877, 6.484], [7.257, 7.554, 6.485], [0.873, 7.608, 6.806], [0.213, 0.253, 6.807], [6.478, 3.93, 6.806], [5.502, 1.972, 7.085], [6.162, 9.327, 7.086], [-0.103, 5.65, 7.085], [4.214, 0.418, 7.277], [4.874, 7.773, 7.277], [-1.392, 4.096, 7.277], [0.363, 9.666, 7.291], [5.968, 5.988, 7.291], [-0.297, 2.311, 7.291], [-2.677, 10.824, 7.507], [2.928, 7.146, 7.507], [8.533, 3.468, 7.507], [-1.582, 9.04, 7.524], [9.629, 1.684, 7.524], [4.023, 5.362, 7.523], [8.345, 0.133, 7.71], [2.74, 3.81, 7.71], [-2.865, 7.488, 7.71], [2.419, 9.207, 7.982], [1.759, 1.852, 7.982], [8.024, 5.529, 7.982], [7.246, 1.907, 8.312], [-3.964, 9.262, 8.313], [1.641, 5.584, 8.313], [4.438, 2.87, 8.631], [5.097, 10.225, 8.632], [-1.168, 6.548, 8.632], [0.395, 9.901, 9.341], [-0.265, 2.545, 9.34], [6.0, 6.222, 9.34], [2.647, 0.048, 9.597], [8.912, 3.725, 9.597], [3.307, 7.403, 9.597], [3.025, 10.978, 9.847], [2.365, 3.623, 9.846], [-3.241, 7.301, 9.846], [0.177, 0.048, 9.953], [6.442, 3.725, 9.953], [0.837, 7.403, 9.952], [2.148, 9.115, 10.067], [7.753, 5.437, 10.066], [1.488, 1.76, 10.067], [5.505, 1.213, 10.33], [6.165, 8.568, 10.329], [-0.101, 4.891, 10.329], [4.446, 3.282, 10.566], [5.106, 10.638, 10.567], [-1.159, 6.96, 10.567], [-3.688, 9.247, 10.772], [7.522, 1.892, 10.773], [1.917, 5.57, 10.771], [9.608, 1.47, 10.954], [4.003, 5.148, 10.953], [-1.603, 8.826, 10.953], [-1.416, 3.291, 11.014], [4.85, 6.969, 11.014], [-0.756, 10.647, 11.014], [3.248, 1.825, 11.345], [-2.357, 5.503, 11.345], [3.908, 9.18, 11.345], [1.006, 9.496, 11.666], [0.347, 2.141, 11.666], [6.611, 5.818, 11.666], [-2.889, 10.723, 11.902], [8.322, 3.368, 11.902], [2.716, 7.045, 11.901], [5.754, 2.876, 12.011], [6.415, 10.23, 12.011], [0.149, 6.554, 12.01], [7.364, 0.771, 12.271], [8.024, 8.124, 12.269], [1.759, 4.448, 12.268], [5.161, 7.492, 12.792], [-1.102, 3.815, 12.791], [4.501, 0.137, 12.792]], "held_atoms": [0, 1, 2, 3, 4, 5, 6, 7, 8, 9, 10, 11, 12, 13, 14, 15, 16, 17, 18, 19, 20, 21, 22, 23, 24, 25, 26, 27, 28, 29, 30, 31, 32, 33, 34, 35, 36, 37, 38, 39, 40, 41, 42, 43, 44, 45, 46, 47], "kicked_atoms": [96, 117], "direction_of_the_kick": [0, 0, 1], "moves_of_over_0.2_Å_by_the_end_of_the_trial_at_22.25_eV": {"Hf 67": [0.0, 0.11, 0.19], "O 75": [-0.22, 0.07, 0.12], "O 84": [0.09, -0.97, 7.38], "O 87": [-0.23, -0.04, 0.12], "O 88": [-0.06, -0.13, 0.16], "O 89": [0.08, -0.39, 0.04], "O 90": [0.08, 0.35, 0.08], "O 92": [0.19, 0.26, 0.18], "F 94": [0.01, 0.05, 0.63], "F 95": [0.08, -0.06, 0.51], "Hf 96": [-1.23, 0.56, 8.21], "F 99": [-0.37, -2.3, 3.35], "F 101": [0.24, 0.14, 0.5], "Hf 103": [-0.21, -0.1, -0.12], "Hf 104": [0.02, 0.41, 0.37], "Hf 105": [-0.01, 0.18, 0.11], "Hf 106": [0.41, -0.08, 0.38], "Hf 107": [0.14, 0.08, -0.33], "O 108": [0.36, 0.03, 0.28], "O 109": [0.1, -0.18, 0.2], "O 110": [0.02, 0.42, 0.62], "Hf 111": [0.22, 0.07, 0.21], "Hf 113": [-0.74, -0.11, 2.26], "F 115": [0.24, 0.12, -0.17], "F 116": [-0.14, -0.1, -0.19], "F 117": [-0.92, 1.55, 8.04], "F 118": [0.21, 0.08, 0.08], "F 119": [0.24, 0.31, 0.12], "F 120": [-0.52, 0.18, 0.49], "F 121": [0.21, 0.16, 0.25], "F 122": [-0.67, 1.37, 7.19], "F 123": [0.03, -1.19, -0.59], "F 124": [-0.36, -0.1, 0.05], "F 125": [-0.93, 0.49, 0.71], "F 126": [0.65, 0.27, 0.53], "F 127": [-0.05, 0.22, 0.21], "F 128": [0.83, 2.08, -0.19], "F 129": [-0.31, -0.4, 0.09], "F 130": [0.23, 0.05, 0.24], "F 131": [-1.36, 0.77, 1.67]}}, "run_times": ["r²SCAN relaxation in VASP (132 atoms): 915 s on 32 vCPUs (AMD EPYC).", "single point in VASP (r²SCAN), 7 runs (123 to 132 atoms): 212 to 1,351 s each on 32 vCPUs (AMD EPYC, Intel Xeon).", "single points of a free atom or molecule in VASP, in several spin states (r²SCAN), 4 runs (2 to 9 atoms): 137 to 343 s each on 16 vCPUs (AMD EPYC).", "a leg of a r²SCAN trajectory in VASP, 26 runs (132 atoms): 505 to 5,220 s each on 32 vCPUs (AMD EPYC, Intel Xeon).", "single points in VASP (r²SCAN, r²SCAN+rVV10, PBEsol, RPBE), 2 runs (130 to 132 atoms): 613 to 1,367 s each on 32 vCPUs (AMD EPYC, Intel Xeon).", "single points of a free atom or molecule in VASP, in several spin states (r²SCAN, r²SCAN+rVV10, PBEsol, RPBE) (2 atoms): 169 s on 16 vCPUs (AMD EPYC).", "r²SCAN single point in VASP, with Bader's charges by critic2 (132 atoms): 245 s on 32 vCPUs (AMD EPYC).", "single points in VASP (r²SCAN, HSE06), 2 runs (130 to 132 atoms): 1,082 to 2,915 s each on 32 vCPUs (AMD EPYC).", "single points of a free atom or molecule in VASP, in several spin states (r²SCAN, HSE06) (2 atoms): 227 s on 16 vCPUs (AMD EPYC)."]}